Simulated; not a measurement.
{"material": "amorphous SiO₂/largely crystalline HfO₂ with an oxide layer of Ra, at 3.6×10¹⁴ cations/cm²", "family": "thinner and thicker dipole layers between amorphous silica and largely crystalline hafnia", "design": {"dopant": "Ra", "codopant": null, "share": 50, "cations": 4}, "added_cations_1e14_per_cm2": {"Ra": 3.63}, "method": "Learned potentials made this structure. NEP89 quenched the two films, and PET-MAD relaxed them, and then, with every mass set to 25 u, melted the middle of the stack at 5000 K, held it at 3200 K for 4.5 ps, cooled it to 1400 K in 9 ps and then to 100 K, and relaxed it. r²SCAN at 500 eV (PAW, Γ point, dipole correction) then relaxed it for up to 12 steps, towards 0.12 eV/Å. Atoms tagged 0 stayed where the potentials put them, and those tagged 2 moved as one body. The undoped stacks' and crystalline oxides' values were calculated beforehand in the DFT code, with the same PAW files. A threshold shift is the vacuum step of a blank, which is the same stack with a layer of HfO₂, less this stack's. The blank's layer has as many cations as this one. What HSE06 adds to the blank is taken from a blank with eight. No cell was tested for whether bonds still join the silica to the hafnia.", "check_against_measurements": "At this dose the method failed its check. With La, Al and Y, mean shifts from the blank were 0.165 V off, where predicting no shift gives 0.166, though the three came out in the measured order. From the stack with no layer, which wasn't the check's zero, they were 0.05 V off. The measured values were interpolated or scaled from other doses, and the other elements and quantities are unchecked at this one. No measured shift was compared for Ra.", "limits": "There is no silicon channel, gate metal or fixed charge, and the layer was put at the interface by hand. The potentials have no explicit long-range electrostatics. PET-MAD's energies favour large dipoles more than r²SCAN's do, so it probably exaggerates differences between layers. The slab's free faces can set its gap. The melt's height is fixed by an assumed volume for each oxide, which the added thickness mostly repeats.", "note": "This is one small glass. Its step scatters from glass to glass by 0.6 to 1.2 V, depending on the layer, so only the mean of many is a prediction. A state's shares are as the DFT code divides it among the atoms, and another division would give other shares.", "zero_of_the_shifts": "The blank only adds HfO₂ to HfO₂, which should shift nothing, yet its vacuum step lies 0.21 ± 0.05 V from that of the stack with no layer, for an unknown cause. So the zero of these shifts is unsure by about that much, and those from the blank were mostly more negative than the measured ones.", "threshold_shift_of_all_cells_V": {"mean": -0.875, "standard_error": 0.082, "cells": 128, "mean_from_the_stack_with_no_layer": -0.662}, "r2SCAN": {"vacuum_step_hafnia_less_silica_eV": 0.035, "slab_gap_eV": 3.036, "highest_filled_state_shares": {"O": 0.93, "Si": 0.0, "Hf": 0.05, "Ra": 0.01}, "lowest_empty_state_shares": {"O": 0.6, "Si": 0.06, "Hf": 0.13, "Ra": 0.21}, "threshold_shift_V": -1.877, "largest_force_left_eV_per_angstrom": 0.09, "dopants": {"Ra": {"effective_coordination_number": 5.16, "oxygen_bond_angstrom": 2.782, "share_of_its_oxygens_on_Si": 0.44, "share_of_its_oxygens_on_Hf": 0.61}}, "Si_O_Si_bridges": 46, "oxygens_on_one_Si": 4, "O_O_bonds": 0}, "structure_from_the_learned_potentials": {"cell_angstrom": [10.5, 10.5, 28.0], "elements": "O Si O Si O O O Si Si Si Si O O O O O O O Si O O O O O O O O Si Si O O O Si Si Si Si O O O O O Si O Si Si O O Si O O O Si Si Si O O Si O O O O O O O O O O Si Si O O Si O O O Hf Hf O O O O Hf Hf O O Hf O O O Hf Hf O Hf O O O O O O Hf Hf Hf O Hf Hf O O O O O O O O O Hf Hf Hf O O O O Hf Hf O O O Hf O O Hf O Hf Hf O Hf O O O O Hf O O O O Ra O Ra Ra Ra O O O", "tags": "00011100100010000111001100100010110000110000111000011111110011111011111012211122112222122111112111222211121111111112222122222211112121212212222211111111", "positions_angstrom": [[5.39, 8.342, 5.647], [2.246, 3.444, 5.731], [2.34, 6.485, 7.715], [2.471, 8.972, 11.261], [9.088, 5.187, 10.512], [6.161, 9.295, 12.715], [1.194, 2.421, 5.013], [0.856, 8.887, 6.229], [7.768, 4.431, 9.914], [4.861, 2.137, 6.345], [2.404, 6.354, 6.086], [0.125, 1.775, 7.338], [9.52, 9.675, 10.36], [1.341, 10.381, 5.792], [5.27, 7.155, 7.962], [6.27, 3.005, 6.357], [5.158, 4.375, 8.206], [3.242, 3.761, 9.699], [1.804, 1.369, 11.038], [5.689, 6.796, 12.393], [3.773, 2.955, 5.438], [7.704, 4.504, 8.241], [9.363, 9.905, 13.123], [5.402, 2.374, 10.209], [3.962, 6.274, 5.717], [1.108, 8.76, 7.827], [2.482, 8.071, 9.922], [6.443, 4.4, 7.21], [5.823, 9.786, 6.26], [7.312, 9.922, 5.672], [7.238, 0.388, 9.958], [1.628, 7.661, 5.491], [5.634, 5.176, 12.074], [6.806, 1.73, 10.734], [0.986, 2.712, 8.318], [5.941, 8.342, 8.818], [6.418, 5.698, 6.218], [5.719, 9.681, 7.889], [2.756, 0.058, 11.019], [0.989, 8.867, 11.93], [4.353, 1.982, 7.896], [0.433, 1.247, 5.835], [5.031, 0.62, 5.787], [8.786, 10.09, 6.224], [10.232, 9.936, 11.802], [5.258, 8.45, 10.271], [3.659, 8.441, 12.247], [1.553, 7.498, 8.728], [9.752, 8.802, 5.961], [9.444, 0.815, 5.372], [1.853, 4.984, 5.396], [2.751, 4.105, 11.189], [0.124, 5.161, 9.986], [5.256, 8.25, 11.859], [0.417, 0.954, 11.788], [3.967, 4.858, 11.946], [6.166, 0.289, 13.476], [7.916, 2.884, 10.448], [0.121, 3.906, 8.965], [8.699, 10.322, 7.84], [7.546, 8.361, 9.14], [6.437, 5.057, 10.629], [6.185, 4.266, 13.23], [0.344, 6.629, 9.352], [1.514, 1.762, 9.514], [2.088, 3.343, 7.33], [1.332, 4.918, 11.088], [8.284, 9.82, 9.312], [4.553, 3.116, 9.021], [4.657, 0.568, 13.92], [7.126, 0.475, 14.789], [5.295, 6.881, 6.36], [8.404, 9.37, 17.189], [7.718, 0.551, 22.983], [7.389, 9.301, 21.17], [4.547, 5.813, 18.839], [7.206, 0.517, 17.564], [1.805, 7.643, 15.516], [10.158, 0.556, 22.932], [4.861, 9.308, 20.973], [0.647, 5.695, 17.363], [1.969, 4.049, 17.764], [1.027, 4.051, 21.458], [2.466, 4.05, 22.985], [4.908, 7.556, 22.932], [8.863, 5.801, 22.558], [0.734, 3.999, 19.336], [7.717, 4.051, 22.987], [2.14, 2.301, 21.17], [9.816, 2.287, 18.826], [7.158, 7.492, 17.464], [6.011, 0.618, 19.249], [7.247, 4.06, 17.747], [8.676, 0.584, 19.008], [2.467, 0.55, 22.984], [8.401, 5.712, 17.276], [0.654, 2.294, 17.27], [0.684, 7.571, 19.236], [7.39, 2.302, 21.171], [3.612, 5.8, 22.559], [3.613, 9.3, 22.558], [6.277, 4.053, 21.46], [3.143, 9.428, 17.257], [9.8, 5.842, 18.851], [9.79, 9.29, 18.821], [2.139, 9.301, 21.17], [3.447, 0.589, 19.136], [5.928, 7.542, 19.258], [8.39, 2.322, 17.124], [3.15, 5.652, 17.231], [6.742, 1.363, 12.325], [5.999, 3.991, 19.335], [7.046, 7.583, 15.552], [5.887, 5.654, 17.349], [4.596, 2.301, 18.85], [1.026, 0.551, 21.459], [8.863, 2.302, 22.56], [10.158, 4.056, 22.929], [10.112, 2.308, 20.974], [8.687, 7.567, 18.951], [7.718, 7.551, 22.984], [1.027, 7.551, 21.456], [8.863, 9.301, 22.559], [2.467, 7.55, 22.982], [10.111, 9.31, 20.973], [10.111, 5.81, 20.973], [4.54, 9.281, 18.864], [0.609, 9.467, 17.308], [0.728, 0.607, 19.33], [1.895, 7.489, 17.419], [2.14, 5.8, 21.17], [1.965, 0.556, 17.741], [6.277, 7.551, 21.458], [3.444, 7.542, 18.89], [6.276, 0.551, 21.458], [5.888, 2.388, 17.233], [7.39, 5.8, 21.172], [10.158, 7.556, 22.929], [3.454, 4.017, 19.148], [3.612, 2.3, 22.56], [4.862, 2.307, 20.976], [4.907, 4.055, 22.931], [4.908, 0.553, 22.93], [4.861, 5.81, 20.975], [4.58, 2.965, 14.806], [5.847, 9.376, 17.336], [4.432, 8.365, 15.105], [9.526, 7.914, 14.849], [9.256, 1.788, 14.42], [8.716, 4.008, 19.128], [2.418, 2.638, 11.883], [3.141, 2.321, 17.212]]}, "structure_after_r2SCAN": {"cell_angstrom": [10.5, 10.5, 28.0], "elements": "O Si O Si O O O Si Si Si Si O O O O O O O Si O O O O O O O O Si Si O O O Si Si Si Si O O O O O Si O Si Si O O Si O O O Si Si Si O O Si O O O O O O O O O O Si Si O O Si O O O Hf Hf O O O O Hf Hf O O Hf O O O Hf Hf O Hf O O O O O O Hf Hf Hf O Hf Hf O O O O O O O O O Hf Hf Hf O O O O Hf Hf O O O Hf O O Hf O Hf Hf O Hf O O O O Hf O O O O Ra O Ra Ra Ra O O O", "tags": "00011100100010000111001100100010110000110000111000011111110011111011111012211122112222122111112111222211121111111112222122222211112121212212222211111111", "positions_angstrom": [[5.39, 8.342, 5.647], [2.246, 3.444, 5.731], [2.34, 6.485, 7.715], [2.378, 9.021, 11.233], [9.06, 5.147, 10.516], [5.981, 9.293, 12.674], [1.194, 2.421, 5.013], [0.856, 8.887, 6.229], [7.733, 4.39, 9.924], [4.861, 2.137, 6.345], [2.404, 6.354, 6.086], [0.125, 1.775, 7.338], [9.505, 9.754, 10.335], [1.341, 10.381, 5.792], [5.27, 7.155, 7.962], [6.27, 3.005, 6.357], [5.158, 4.375, 8.206], [3.212, 3.839, 9.644], [1.814, 1.391, 11.01], [5.628, 6.764, 12.283], [3.773, 2.955, 5.438], [7.704, 4.504, 8.241], [9.184, 10.14, 13.029], [5.317, 2.383, 10.207], [3.962, 6.274, 5.717], [1.108, 8.76, 7.827], [2.429, 8.085, 9.919], [6.443, 4.4, 7.21], [5.823, 9.786, 6.26], [7.312, 9.922, 5.672], [7.164, 0.389, 9.929], [1.628, 7.661, 5.491], [5.591, 5.142, 12.073], [6.699, 1.702, 10.742], [0.986, 2.712, 8.318], [5.941, 8.342, 8.818], [6.418, 5.698, 6.218], [5.719, 9.681, 7.889], [2.749, 0.075, 10.954], [0.916, 8.992, 11.927], [4.353, 1.982, 7.896], [0.433, 1.247, 5.835], [5.031, 0.62, 5.787], [8.786, 10.09, 6.224], [10.165, 10.08, 11.805], [5.211, 8.454, 10.231], [3.55, 8.379, 12.149], [1.553, 7.498, 8.728], [9.752, 8.802, 5.961], [9.444, 0.815, 5.372], [1.853, 4.984, 5.396], [2.722, 4.147, 11.138], [0.092, 5.166, 9.976], [5.157, 8.217, 11.816], [0.406, 1.058, 11.72], [3.908, 4.885, 11.932], [5.742, 0.269, 13.393], [7.842, 2.842, 10.458], [0.121, 3.906, 8.965], [8.699, 10.322, 7.84], [7.542, 8.37, 9.139], [6.402, 5.014, 10.623], [6.096, 4.2, 13.222], [0.321, 6.619, 9.312], [1.578, 1.778, 9.472], [2.088, 3.343, 7.33], [1.293, 4.938, 11.083], [8.257, 9.848, 9.319], [4.515, 3.132, 9.011], [4.211, 0.594, 13.595], [6.574, 0.413, 14.779], [5.295, 6.881, 6.36], [7.445, 9.064, 16.797], [6.659, 0.305, 22.518], [6.33, 9.055, 20.704], [3.549, 5.565, 18.358], [6.263, 0.274, 17.024], [0.858, 7.357, 15.057], [9.099, 0.31, 22.467], [3.802, 9.062, 20.508], [-0.321, 5.452, 16.91], [1.005, 3.799, 17.308], [-0.032, 3.805, 20.993], [1.408, 3.804, 22.52], [3.849, 7.31, 22.466], [7.804, 5.555, 22.093], [-0.278, 3.743, 18.857], [6.658, 3.805, 22.522], [1.081, 2.055, 20.706], [8.823, 2.065, 18.364], [6.21, 7.242, 17.038], [4.985, 0.371, 18.762], [6.282, 3.838, 17.359], [7.682, 0.359, 18.502], [1.408, 0.304, 22.519], [7.443, 5.454, 16.845], [-0.322, 2.052, 16.76], [-0.313, 7.311, 18.8], [6.331, 2.056, 20.706], [2.553, 5.554, 22.094], [2.554, 9.054, 22.093], [5.218, 3.807, 20.995], [2.191, 9.246, 16.779], [8.817, 5.59, 18.401], [8.798, 9.04, 18.375], [1.08, 9.055, 20.705], [2.423, 0.362, 18.702], [4.914, 7.298, 18.8], [7.463, 2.2, 16.73], [2.198, 5.36, 16.726], [6.524, 1.322, 12.309], [4.962, 3.765, 18.886], [6.1, 7.332, 15.138], [4.907, 5.408, 16.886], [3.613, 2.047, 18.383], [-0.033, 0.305, 20.994], [7.804, 2.056, 22.095], [9.099, 3.81, 22.464], [9.053, 2.062, 20.509], [7.702, 7.301, 18.555], [6.659, 7.305, 22.519], [-0.032, 7.305, 20.991], [7.804, 9.055, 22.094], [1.408, 7.304, 22.518], [9.052, 9.064, 20.508], [9.052, 5.564, 20.508], [3.566, 9.075, 18.377], [-0.349, 9.151, 16.875], [-0.292, 0.366, 18.849], [0.89, 7.239, 16.957], [1.081, 5.554, 20.705], [0.996, 0.316, 17.285], [5.218, 7.305, 20.994], [2.463, 7.307, 18.351], [5.217, 0.305, 20.993], [4.952, 2.162, 16.803], [6.331, 5.554, 20.707], [9.099, 7.31, 22.464], [2.439, 3.772, 18.703], [2.553, 2.054, 22.095], [3.803, 2.061, 20.511], [3.848, 3.809, 22.466], [3.849, 0.307, 22.466], [3.802, 5.564, 20.51], [3.859, 3.002, 14.517], [4.9, 9.14, 16.873], [3.51, 8.008, 14.788], [8.625, 8.005, 14.513], [8.554, 2.117, 14.26], [7.7, 3.786, 18.761], [2.44, 2.674, 11.825], [2.19, 2.078, 16.745]]}, "run_times": ["melt and quench of 2 cells with the learned potential PET-MAD, 64 runs (152 atoms): 1,861 to 4,522 s each on 4 vCPUs (AMD EPYC, Intel Xeon).", "r²SCAN relaxation, 128 runs (152 atoms): 225 to 1,373 s each on 16 vCPUs (AMD EPYC, Intel Xeon).", "HSE06 single point, 4 runs (152 atoms): 377 to 443 s each on 16 vCPUs (AMD EPYC)."]}